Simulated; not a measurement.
{"formula": "Ba2La2O5", "space_group": "Pnma", "property": "lattice thermal conductivity", "of": {"temperature_K": 300}, "method": {"name": "the phonons' Boltzmann equation with three-phonon, four-phonon and isotope scattering, and wave-like tunnelling between branches, on forces from r²SCAN", "program": "The DFT code, phono3py 4.13 and FourPhonon 1.3, with our own scripts for the force constants", "known_error": "In our test of r²SCAN near 300 K on 7 crystals with such strongly damped phonons, it was typically a factor of 1.4 from the measured value, and mostly too low."}, "notes": ["The crystal is taken as perfectly ordered, and any mixing of its elements on one kind of site, as in a solid solution, would usually lower the conductivity, and greatly if their masses differ widely.", "The conductivity is a mean over directions, for the perfect lattice as it is at 0 K, whether or not that survives to this temperature.", "The force constants were fitted to the forces in 40 randomly displaced supercells, with Born charges found by perturbation theory with r²SCAN.", "The strongest bonds set the cubic forces' share, which says little of a loosely held atom.", "The carriers' medians are weighted by the heat that each mode carries, and that of the free path needn't be the product of the other two. These medians follow whichever modes still carry the heat, so more scattering can raise them.", "Branches are counted from the lowest at each wavevector.", "The phonons' mesh has 147 wavevectors, and a listed mode's share of the heat is that of all its equivalent wavevectors together. The modes nearest Γ also stand for the longer waves that the mesh misses, so their shares, and those of the lowest frequencies, depend on the mesh.", "Tunnelling between branches is in the conductivity, and is left out of the shares of the heat and of the medians.", "An element's sites are numbered in the order in which the structure lists them.", "Wavevectors q are in the reciprocal axes of the conventional cell.", "The remaining notes are on the crystal's structure and ground state.", "The gap in r²SCAN is typically 20 to 30% too narrow, by our tests."], "caution": "Some of these results are doubtful; see the notes after them.", "values": {"conductivity_W_per_m_K": 1.2, "conductivity_by_axis_W_per_m_K": {"a": 1.2, "b": 1.1, "c": 1.3}, "isotopically_pure_conductivity_W_per_m_K": 1.2, "conductivity_in_100_nm_grains_W_per_m_K": 1.1, "conductivity_by_axis_within_one_100_nm_grain_W_per_m_K": {"a": 1.1, "b": 0.96, "c": 1.2}, "frequency_below_which_heat_is_carried_in_100_nm_grains_cm-1": {"50%": 46, "90%": 235}, "percent_of_heat_by_the_lowest_three_branches_in_100_nm_grains": 40, "lattice_thermal_diffusivity_mm2_per_s": 0.67, "isochoric_heat_capacity_MJ_per_m3_K": 1.79, "heat_carriers": {"median_free_path_nm": 6.9, "median_speed_km_per_s": 1.7, "median_lifetime_ps": 4.4, "percent_of_heat_capacity_that_carries_half_the_heat": 1.4}, "frequency_below_which_heat_is_carried_cm-1": {"50%": 39, "90%": 205}, "percent_of_heat_by_frequency_cm-1": {"0 to 50": 60, "50 to 100": 23, "100 to 150": 5, "150 to 200": 2, "200 to 250": 3, "250 to 300": 1, "300 to 350": 2, "over 350": 4}, "percent_of_heat_by_branch": {"1": 17, "2": 22, "3": 9, "4": 6, "5": 6, "6": 2, "7 to 108": 38}, "modes_that_carry_the_most_heat": [{"branch": 2, "at": "q = (0, 1/3, 0)", "equivalent_wavevectors": 2, "frequency_cm-1": 15, "speed_km_per_s": 2.3, "lifetime_ps": 49, "percent_of_heat": 4.5}, {"branch": 2, "at": "q = (0, 0, 1/7)", "equivalent_wavevectors": 2, "frequency_cm-1": 17, "speed_km_per_s": 2.2, "lifetime_ps": 40, "percent_of_heat": 3.9}, {"branch": 3, "at": "q = (1/7, 0, 0)", "equivalent_wavevectors": 2, "frequency_cm-1": 32, "speed_km_per_s": 4.0, "lifetime_ps": 10, "percent_of_heat": 3.1}, {"branch": 1, "at": "q = (0, 1/3, 0)", "equivalent_wavevectors": 2, "frequency_cm-1": 13, "speed_km_per_s": 2.0, "lifetime_ps": 39, "percent_of_heat": 2.9}, {"branch": 2, "at": "q = (1/7, 0, 1/7)", "equivalent_wavevectors": 4, "frequency_cm-1": 23, "speed_km_per_s": 2.1, "lifetime_ps": 18, "percent_of_heat": 2.7}, {"branch": 5, "at": "q = (1/7, 1/3, 0)", "equivalent_wavevectors": 4, "frequency_cm-1": 41, "speed_km_per_s": 3.7, "lifetime_ps": 5.7, "percent_of_heat": 2.5}, {"branch": 1, "at": "q = (0, 1/3, 1/7)", "equivalent_wavevectors": 4, "frequency_cm-1": 19, "speed_km_per_s": 2.0, "lifetime_ps": 16, "percent_of_heat": 2.1}, {"branch": 1, "at": "q = (1/7, 1/3, 1/7)", "equivalent_wavevectors": 8, "frequency_cm-1": 23, "speed_km_per_s": 1.6, "lifetime_ps": 12, "percent_of_heat": 1.9}], "heat_capacity_weighted_anharmonic_linewidth_percent_of_frequency": 6.0, "cubic_forces_at_classical_thermal_displacements_percent_of_harmonic": 18, "four_phonon_percent_of_heat_carrying_phonons_scattering": 14, "tunnelling_percent_of_conductivity": 39}, "structure": {"cell": {"a": 6.579, "b": 17.229, "c": 6.58}, "sites": [["Ba", "8d", 0.0437, 0.1115, 0.4847], ["La", "4a", 0, 0, 0], ["La", "4c", 0.0596, 0.25, 0.9545], ["O", "4c", 0.4094, 0.25, 0.8643], ["O", "8d", 0.0501, 0.6396, 0.8991], ["O", "8d", 0.2044, 0.5255, 0.2956]], "relaxed_in": "r²SCAN", "starting_structure": "a calculated one from the Alexandria database"}, "ground_state": {"method": "r²SCAN", "program": "dft", "energy_above_hull_meV_per_atom": 70, "magnetic_order": "none"}, "notes_on_the_results": {"notes": ["The conductivity would be 11% higher without four-phonon scattering, and unchanged in the relaxation-time approximation.", "Our own correction for the longest sound waves, which phono3py's mesh samples poorly, gives 9% of the conductivity.", "The grains' walls are taken to scatter every phonon. The conductivity in grains includes 0.46 W/(m K) of tunnelling, which was calculated again with the walls' scattering added to the modes' widths. The values by axis within one grain include tunnelling.", "Tunnelling isn't calculated again for the mean values without four-phonon scattering and with one isotope of each element, but is held at 0.46 W/(m K).", "By the fitted force constants, the lowest optical mode at Γ is 34 cm⁻¹, moving the atoms mostly along a, with 51% of its kinetic energy on Ba, 35% on La (35% on La1) and 14% on O; and the lowest mode of the waves that double the cell, at q = (0, 1/2, 0), is 19 cm⁻¹, moving the atoms mostly along a, with 44% of its kinetic energy on Ba, 43% on La (23% on La1 and 20% on La2) and 12% on O. Under 40 cm⁻¹ the fit can be off by tens of cm⁻¹, and can hide a weak instability. A mode can be low because its atoms are heavy, so these shares needn't show which atom is held most loosely.", "At 300 K its phonons are strongly damped. Heat then also shifts their frequencies, which is left out, and can change the value by a third or more.", "A separate calculation of its harmonic spectrum, by frozen waves, found no imaginary mode at its own wavevectors.", "The remaining notes are on the crystal's structure and ground state.", "Another structure of this formula, one built by analogy in space group Pbam, lies 12 meV per atom below the crystal."]}, "run_times": {"this_property": ["Drawing of randomly displaced supercells: 2 s on 4 vCPUs (AMD EPYC).", "r²SCAN single point, 44 runs: from 13 s (108 atoms, 2 k-points) to 66 s (180 atoms, 3 k-points) on 16 vCPUs, summing to 22 min.", "r²SCAN DFPT permittivity and Born charges with their ground state (36 atoms, 18 k-points, further k-points of its own for the field's response): 80 s on 16 vCPUs (AMD EPYC).", "phono3py and FourPhonon, phonon Boltzmann transport with three-phonon scattering and randomly sampled four-phonon processes, after a fit of force constants to given forces (36 atoms, 147 three-phonon q-points): 7.7 min on 16 vCPUs (AMD EPYC).", "Together these used 8.3 vCPU-hours."]}}